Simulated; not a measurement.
{"formula": "BaCeP2", "space_group": "R-3m", "property": "effective masses", "method": {"name": "r²SCAN+rVV10 without spin–orbit coupling or phonons, as the bare bands' conductivity masses, averaged over each edge's carriers at 300 K", "program": "The DFT code and BoltzTraP2 26.3.1"}, "notes": ["A carrier's mass is the harmonic mean over directions.", "The distance to the next band is the least at one k-point, among the states within 0.1 eV of the edge.", "Spin–orbit coupling splits a degenerate valence top, and can make the holes' density-of-states mass lighter.", "Coordinates of k are in the reciprocal axes of the conventional cell.", "The remaining notes are on the crystal's structure and ground state.", "r²SCAN leaves the 4f electron of trivalent Ce at the Fermi level, which can make an insulator a metal. A partly filled 4f shell has several states in r²SCAN, and a calculation can end in one that is up to 0.1 eV per atom above the lowest."], "caution": "Some of these results are doubtful; see the notes after them.", "structure": {"cell": {"a": 4.275, "c": 21.767}, "sites": [["Ba", "3a", 0, 0, 0], ["Ce", "3b", 0, 0, 0.5], ["P", "6c", 0, 0, 0.2347]], "relaxed_in": "r²SCAN+rVV10", "starting_structure": "a calculated one from the Alexandria database"}, "values": {"electron_mass_mₑ": 12, "electron_masses_by_direction_mₑ": {"in the ab plane": 14, "along c": 11}, "electron_density_of_states_mass_mₑ": 20, "effective_density_of_conduction_states_at_300_K_per_cm3": 2.3e+21, "conduction_bottom_at": "zone-boundary point k = (0, 0, 1.5)", "distance_to_the_next_conduction_band_eV": 0.02, "hole_mass_mₑ": 1.2, "hole_masses_by_direction_mₑ": {"in the ab plane": 1.1, "along c": 1.2}, "hole_density_of_states_mass_mₑ": 3.1, "effective_density_of_valence_states_at_300_K_per_cm3": 1.4e+20, "valence_top_at": "Γ", "distance_to_the_next_valence_band_eV": 0.0}, "ground_state": {"method": "r²SCAN+rVV10", "program": "dft", "energy_above_hull_meV_per_atom": 36, "magnetic_order": "none"}, "notes_on_the_results": {"notes": ["Two bands meet at the valence top, to within 5 meV.", "HSE06 puts the conduction bottom at zone-boundary point k = (0, 0.5, 1), so the electrons' masses may differ from these.", "The conduction band may be cerium's 4f, which r²SCAN misplaces.", "The remaining notes are on the crystal's structure and ground state.", "At its size, the gap in r²SCAN+rVV10 is typically 20 to 40% too narrow, by our tests, and can be under half the real one.", "Its Ce comes out tetravalent, with no moment, which is doubtful in a compound without N, O, F or Cl: in our tests Ce was trivalent in all 30 such compounds that had a gap and a measured structure, though most of their formulas ask for that. So the real crystal, if it exists, may have moments on Ce, and then a narrower gap or none, whatever the method's usual error."], "on_the_method": {"known_error": "We have no test on bands as narrow as its electrons', whose masses depend strongly on the functional, and whose real carriers often hop as small polarons."}}, "run_times": {"this_property": ["r²SCAN+rVV10 single point with band energies, 6 runs (4 atoms, 242 k-points): from 9 s (bands at 58 k-points) to 26 s (bands at 254 k-points) on 4 vCPUs (Intel Xeon), summing to 94 s.", "BoltzTraP2, band interpolation and Boltzmann transport (4 atoms, 10 bands, 664 irreducible k-points): 35 s on 4 vCPUs (AMD EPYC).", "Together these used 8.6 vCPU-minutes."]}}